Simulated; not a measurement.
{"formula": "CoPt9Cu2", "space_group": "P4/mmm", "property": "altermagnetism and spin splitting", "method": {"name": "r²SCAN", "program": "dft", "known_error": "Its classing of a given order agreed with a second analysis for all 137 antiferromagnets in our tests, so it is as sure as the calculated order and structure."}, "notes": ["In the calculated order, spins are opposed in half of the Co–Co pairs at 3.87 Å and in all at 5.47 Å. The real crystal's pattern can be another.", "The values leave out spin–orbit coupling.", "The remaining notes are on the crystal's structure and ground state.", "r²SCAN puts the magnetic metals Cr, Fe and Co too low in energy beside many of their compounds, so one that has been made can seem unstable, most of all where that element is among its competing phases.", "r²SCAN can give a metal moments that are too large, or that the real one lacks, and can choose the wrong order."], "structure": {"cell": {"a": 3.866, "c": 11.596}, "sites": [["Co", "1a", 0, 0, 0], ["Pt", "1c", 0.5, 0.5, 0], ["Pt", "2e", 0, 0.5, 0.5], ["Pt", "2h", 0.5, 0.5, 0.333], ["Pt", "4i", 0, 0.5, 0.1664], ["Cu", "2g", 0, 0, 0.3343]], "relaxed_in": "r²SCAN", "starting_structure": "a calculated one from the Alexandria database"}, "values": {"is_altermagnet": false, "largest_spin_moment_within_a_sphere_μB": 2.33}, "ground_state": {"method": "r²SCAN", "program": "dft", "energy_above_hull_meV_per_atom": 1, "magnetic_order": "antiferromagnetic"}, "notes_on_the_results": {"notes": ["It isn't an altermagnet, since a translation takes one spin's atoms to the other's, which makes the two spins' bands the same at every k-point. None of the orders that were searched is one."]}}